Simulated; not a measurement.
{"step": "CH2CHCH* → C2H2* + CH2*", "face": "Cu(111)", "about": "Part of a network of reactions for the thermal atomic layer deposition of Cu on itself. The slab was cut from the crystal at rev-vdW-DF2's lattice (a = 3.608 Å), and is 6.2 Å thick, with its lowest 50% of atoms held. In rev-vdW-DF2's tests of this slab with Cl, CO and an adatom, a finer k-mesh than the energies' moved an energy of adsorption by up to 0.02 eV (1.4%), a wider cell (where the site was the same) by 0.03 eV (2.2%), and more held layers by 0.04 eV (3.0%), where the percentages are of those energies' mean size.", "method": "Plane-wave PAW DFT in our DFT code. rev-vdW-DF2 made the structures and vibrations, from starts that learned potentials proposed, and r²SCAN+rVV10, optB88-vdW and RPBE are single points on those structures. optB88-vdW is close kin to rev-vdW-DF2, so their agreement shows little, and RPBE has no dispersion, so it binds large fragments too weakly. A star marks what is adsorbed. Each fragment is alone in its cell on a clean face, where a film that grows is crowded and rough. Energies are electronic, with no zero-point energy unless they say so. The slab is Cu64, with its lowest 32 atoms held, in a cell of 0.90 nm² by 22.5 Å, with a dipole correction. Its k-mesh is 2×2 shifted for structures and 4×4 shifted for energies, which are extrapolated from a Gaussian smearing of 0.2 eV. Each energy had a search for lower electronic states. rev-vdW-DF2's also tested for a magnet, and the other methods have spin only where it found one. Wavenumbers are with the slab held still, so by the reduced mass the stretch of a bond to one of its atoms is too low, by up to about half where that atom is much the lighter. Reactants and products are each at their lowest found, and apart, from runs that aren't among those timed here. Atoms count as bonded within 1.22 times the sum of their covalent radii plus 0.1 Å, and hollows of different stacking aren't told apart.", "search": "The learned potential PET-MAD began 18 scans and 40 guesses with the bonds half made, and refined the lowest, which it also tried at 24 other places. Another learned potential climbed from 32 copies of the lowest tops. DFT tried 1 of the lowest paths, and a lower one may exist. Moves between sites and conformers are taken to be faster than the step. One calculator jumped between all these structures, which is the likely cause of any warning on its trajectory's energy.", "known_errors": ["Against 15 barriers of small molecules on Ru, Rh, Ir and NiAl, derived from measurements (three are those of functionals that match molecular beams, one of them RPBE), the mean absolute error was 0.41 eV (46% of the mean size) in rev-vdW-DF2, 0.50 (55%) in r²SCAN+rVV10, 0.35 (39%) in optB88-vdW and 0.16 (18%) in RPBE. On average rev-vdW-DF2 put the 7 from the gas 0.56 eV (77%) too low, the 5 splittings on the surface 0.29 eV (31%) too low and the 3 recombinations 0.28 eV (22%) too high. In rev-vdW-DF2, 29 differences between them of over 0.2 eV (0.87 on average) were 58% off, and 86% had the right sign. So rev-vdW-DF2 missed our pass mark (0.2 eV and 25%, with differences under 50% off and 85% right in sign). RPBE met it. Trends between faces are barely tested. No measured case had a halogen, a precursor or a large ligand, or was on Mo or a silicide.", "A random 162 steps were searched again on PET-MAD alone, about three times as hard and from another seed. In rev-vdW-DF2 its top was over 0.1 eV lower (about 14% of a typical barrier) in 24, and that much higher in 11. Only 10 of the lower ones were converged saddles that lead to the products, and those were at most 0.5 eV lower.", "As a test of the program alone, VASP made r²SCAN+rVV10 single points on the same structures for 1099 steps of smaller fragments without spin. Its barriers differed from our DFT code's by a mean 0.004 eV (0.6% of their mean size), and by at most 0.03."], "outcome": "The top is a saddle that was converged on DFT's forces, with a negative curvature along its mode. DFT relaxations from its two sides gave the structures before and after it. Those could stop at 0.05 eV/Å, so either may be a shelf and no true minimum.", "top_above_the_reactants_eV": {"rev-vdW-DF2": 1.49, "r²SCAN+rVV10": 1.47, "optB88-vdW": 1.51, "RPBE": 1.56, "range": "0.09 eV, 6% of their mean size (0.04 eV without RPBE)"}, "reaction_energy_eV": {"rev-vdW-DF2": 1.0, "r²SCAN+rVV10": 0.86, "optB88-vdW": 1.05, "RPBE": 1.06, "range": "0.20 eV, 20% of their mean size (0.19 eV without RPBE)", "signs": "agree"}, "rates": {"about": "By transition-state theory, at kT/h over the highest in free energy of the top and the two sides, with no tunnelling, diffusion or count of equivalent paths. Where two fragments meet, a constant is per site, and is to be multiplied by both coverages. The adsorbate's atoms vibrate harmonically on a rigid slab, with imaginary modes and those under 50 cm⁻¹ raised to that, which understates the entropy of what is loosely bound.", "°C": [200, 300, 400], "forward": {"rev-vdW-DF2_zero_point_change_to_the_top_eV": -0.1, "rev-vdW-DF2_prefactor_over_the_top_at_300_°C_per_s": "4.7e+12", "log10_rate_constant_per_s": {"rev-vdW-DF2": [-2.2, 0.5, 2.3], "r²SCAN+rVV10": [-2.0, 0.6, 2.5], "optB88-vdW": [-2.4, 0.3, 2.2], "RPBE": [-3.0, -0.2, 1.8], "range": [1.0, 0.8, 0.7], "range_without_RPBE": [0.4, 0.3, 0.3]}}, "backward": {"rev-vdW-DF2_zero_point_change_to_the_top_eV": 0.04, "rev-vdW-DF2_prefactor_over_the_top_at_300_°C_per_s": "3.1e+12", "log10_rate_constant_per_s": {"rev-vdW-DF2": [7.0, 7.9, 8.6], "r²SCAN+rVV10": [5.6, 6.8, 7.7], "optB88-vdW": [7.2, 8.1, 8.8], "RPBE": [6.8, 7.8, 8.5], "range": [1.6, 1.3, 1.1], "range_without_RPBE": [1.6, 1.3, 1.1]}}}, "in_rev-vdW-DF2": {"apart": {"CH2CHCH*": "C to 3 Cu; C to 1 Cu (×2)", "CH2*": "C to 3 Cu", "C2H2*": "C to 3 Cu (×2)"}, "along_the_path": {"before": {"eV_against_the_top_on_the_structures_mesh": -1.52, "parting_C3–C5_Å": 1.45, "bonded": "C to 3 Cu; C to 1 Cu (×2)"}, "top": {"eV_against_the_top_on_the_structures_mesh": 0.0, "parting_C3–C5_Å": 2.26, "bonded": "C to 2 Cu (×2); C to 3 Cu"}, "after": {"eV_against_the_top_on_the_structures_mesh": -0.2, "parting_C3–C5_Å": 3.06, "bonded": "C to 3 Cu (×3)"}}, "at_the_top": {"bonds_to_the_slab_Å": {"C1–Cu(s)": [1.97, 2.1], "C3–Cu(s)": [1.98, 2.2], "C5–Cu(s)": [1.96, 2.1, 2.15]}, "own_bonds_Å": {"C1–H2": 1.1, "C1–C3": 1.37, "C3–H4": 1.09, "C5–H6": 1.1, "C5–H7": 1.1}, "bader_charge_e": -0.84, "bader_charges_e": {"C1": -0.34, "H2": 0.05, "C3": -0.26, "H4": 0.06, "C5": -0.47, "H6": 0.06, "H7": 0.05}, "work_function_eV": {"clean": 5.02, "with_it": 4.43}, "d_band_centre_of_the_bonded_atoms_when_clean_eV": -2.44, "largest_move_of_a_slab_atom_Å": 0.16, "wavenumbers_cm-1": "246i 152 241 242 309 411 423 472 498 646 698 808 861 958 1107 1271 1310 2917 2966 2998 3031", "structure_Å": "C1 0.00 0.00 1.58; H2 0.69 -0.27 2.39; C3 -0.84 1.08 1.71; H4 -0.91 1.73 2.58; C5 -3.03 0.56 1.49; H6 -2.71 -0.33 2.06; H7 -3.50 1.24 2.22; Cu(s) -0.62 -1.05 0.03; Cu(s) 0.62 1.35 0.09; Cu(s) -1.94 1.40 0.10; Cu(s) -3.28 -0.93 0.03; Cu(s) -4.50 1.26 0.08"}}, "run_times": ["a search for a fragment's poses with the learned potential PET-MAD (71 atoms): 728 s on 16 vCPUs (Intel Xeon).", "a search for a step's saddles with the learned potential PET-MAD (71 atoms): 562 s on 16 vCPUs (Intel Xeon).", "rev-vdW-DF2 search for a saddle and its ends in our DFT code, with the learned potential PET-MAD choosing the steps (71 atoms): 1,109 s on 16 vCPUs (Intel Xeon).", "rev-vdW-DF2 relaxation of a slab in our DFT code (64 atoms): 33 s on 16 vCPUs (AMD EPYC).", "rev-vdW-DF2 single point on a slab in our DFT code, with a search for lower electronic states, 3 runs (64 to 71 atoms): 61 to 339 s each on 16 vCPUs (AMD EPYC, Intel Xeon).", "r²SCAN+rVV10 single point on a slab in our DFT code, with a search for lower electronic states, 2 runs (64 to 71 atoms): 156 to 2,275 s each on 16 vCPUs (AMD EPYC, Intel Xeon).", "optB88-vdW single point on a slab in our DFT code, with a search for lower electronic states, 2 runs (64 to 71 atoms): 51 to 160 s each on 16 vCPUs (AMD EPYC, Intel Xeon).", "RPBE single point on a slab in our DFT code, with a search for lower electronic states, 2 runs (64 to 71 atoms): 42 to 72 s each on 16 vCPUs (AMD EPYC).", "searches for saddles and their ends with a learned potential, and not DFT (71 atoms): 14 s on one shared H100.", "rev-vdW-DF2 force constants of an adsorbate by finite differences in our DFT code, 2 runs (71 atoms): 295 to 352 s each on 16 vCPUs (AMD EPYC, Intel Xeon)."]}